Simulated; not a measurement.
{"step": "SiI3N(C(CH3)(NCH3))(CH3)* → SiI2N(C(CH3)(NCH3))(CH3)* + I*", "face": "ScSi(010)", "about": "Part of a network of reactions for the thermal atomic layer deposition of ScSi on itself. The slab was cut from the crystal at rev-vdW-DF2's lattice (a = 3.975, b = 9.870, c = 3.658 Å), and is 7.6 Å thick, with its lowest 50% of atoms held and Sc and Si outermost. In rev-vdW-DF2 it had the lowest surface energy of 26 endings of 9 low-index faces that aren't polar, each in its smallest cell, at chemical potentials midway between those of the film's equilibria with its two neighbouring solids. In rev-vdW-DF2's tests of this slab with Cl, CO and an adatom, a finer k-mesh than the energies' moved an energy of adsorption by up to 0.01 eV (0.6%), a wider cell (where the site was the same) by 0.007 eV (0.3%), and more held layers by 0.02 eV (1.1%), where the percentages are of those energies' mean size. Its low work function can bring the program's warning of density in the vacuum, but 7.5 Å more vacuum moved the energies of HN(CH₃)₂, CH₃ and Br by at most 0.001 eV (0.1% of their binding).", "method": "Plane-wave PAW DFT in our DFT code. rev-vdW-DF2 made the structures and vibrations, from starts that learned potentials proposed, and r²SCAN+rVV10, optB88-vdW and RPBE are single points on those structures. optB88-vdW is close kin to rev-vdW-DF2, so their agreement shows little, and RPBE has no dispersion, so it binds large fragments too weakly. A star marks what is adsorbed. Each fragment is alone in its cell on a clean face, where a film that grows is crowded and rough. Energies are electronic, with no zero-point energy unless they say so. The slab is Sc44Si44, with its lowest 44 atoms held, in a cell of 1.60 nm² by 27.5 Å, with a dipole correction. Its k-mesh is 2×2 shifted for structures and 2×2 shifted for energies, which are extrapolated from a Gaussian smearing of 0.2 eV. Each energy had a search for lower electronic states. rev-vdW-DF2's also tested for a magnet, and the other methods have spin only where it found one. Wavenumbers are with the slab held still, so by the reduced mass the stretch of a bond to one of its atoms is too low, by up to about half where that atom is much the lighter. Reactants and products are each at their lowest found, and apart, from runs that aren't among those timed here. For a metal complex that any cycle doses, a whole silane, H2, O2, O3 and N2O, that is only among the forms in which it lands from the gas. Free molecules and solids were relaxed in rev-vdW-DF2 too, in cells and meshes of their own, and each method has one cutoff for them and the slab. Atoms count as bonded within 1.22 times the sum of their covalent radii plus 0.1 Å, and hollows of different stacking aren't told apart.", "search": "The learned potential PET-MAD began 18 scans and 40 guesses with the bonds half made, and refined the lowest, which it also tried at 24 other places. Another learned potential climbed from 32 copies of the lowest tops. DFT tried 2 of the lowest paths, and a lower one may exist. Moves between sites and conformers are taken to be faster than the step. One calculator jumped between all these structures, which is the likely cause of any warning on its trajectory's energy.", "known_errors": ["Against 15 barriers of small molecules on Ru, Rh, Ir and NiAl, derived from measurements (three are those of functionals that match molecular beams, one of them RPBE), the mean absolute error was 0.41 eV (46% of the mean size) in rev-vdW-DF2, 0.50 (55%) in r²SCAN+rVV10, 0.35 (39%) in optB88-vdW and 0.16 (18%) in RPBE. On average rev-vdW-DF2 put the 7 from the gas 0.56 eV (77%) too low, the 5 splittings on the surface 0.29 eV (31%) too low and the 3 recombinations 0.28 eV (22%) too high. In rev-vdW-DF2, 29 differences between them of over 0.2 eV (0.87 on average) were 58% off, and 86% had the right sign. So rev-vdW-DF2 missed our pass mark (0.2 eV and 25%, with differences under 50% off and 85% right in sign). RPBE met it. Trends between faces are barely tested. No measured case had a halogen, a precursor or a large ligand, or was on Mo or a silicide.", "A random 162 steps were searched again on PET-MAD alone, about three times as hard and from another seed. In rev-vdW-DF2 its top was over 0.1 eV lower (about 14% of a typical barrier) in 24, and that much higher in 11. Only 10 of the lower ones were converged saddles that lead to the products, and those were at most 0.5 eV lower.", "As a test of the program alone, VASP made r²SCAN+rVV10 single points on the same structures for 1099 steps of smaller fragments without spin. Its barriers differed from our DFT code's by a mean 0.004 eV (0.6% of their mean size), and by at most 0.03."], "outcome": "On the lowest proposed path DFT found no saddle, and its start relaxed straight to the products. The top is no stationary point: DFT relaxed it with its reacting coordinates held where PET-MAD's path was highest, and with springs on any other bond within the adsorbate that was about to part. Its distances from the slab were held too, as a first relaxation slid away from that point or was otherwise unsound.", "top_above_the_free_molecule_eV": {"rev-vdW-DF2": -1.68, "r²SCAN+rVV10": -1.63, "optB88-vdW": -1.94, "RPBE": -0.36, "range": "1.58 eV, 113% of their mean size (0.31 eV without RPBE)", "signs": "agree"}, "rates": {"about": "By transition-state theory, at kT/h over the highest in free energy of the top and the two sides, with no tunnelling, diffusion or count of equivalent paths. Where two fragments meet, a constant is per site, and is to be multiplied by both coverages. The adsorbate's atoms vibrate harmonically on a rigid slab, with imaginary modes and those under 50 cm⁻¹ raised to that, which understates the entropy of what is loosely bound.", "°C": [200, 300, 400], "backward": {"rev-vdW-DF2_zero_point_change_to_the_top_eV": 0.07, "rev-vdW-DF2_prefactor_over_the_top_at_300_°C_per_s": "1.8e+13", "log10_rate_constant_per_s": {"rev-vdW-DF2": [-16.4, -11.3, -7.6], "r²SCAN+rVV10": [-17.6, -12.2, -8.5], "optB88-vdW": [-17.7, -12.3, -8.5], "RPBE": [-7.3, -3.7, -1.2], "range": [10.4, 8.6, 7.3], "range_without_RPBE": [1.3, 1.0, 0.9]}}}, "in_rev-vdW-DF2": {"apart": {"SiI2N(C(CH3)(NCH3))(CH3)*": "C to 1 Sc (×2); H to 1 Sc; N to 2 Sc; N to 1 Sc; I to 2 Sc; I to 1 Sc", "I*": "I to 2 Sc"}, "along_the_path": {"top": {"eV_against_the_top_on_the_structures_mesh": 0.0, "parting_Si16–I17_Å": 2.77, "bonded": "N to 1 Sc; C to 1 Sc; H to 1 Sc (×2); I to 2 Sc"}, "after": {"eV_against_the_top_on_the_structures_mesh": -3.77, "parting_Si16–I17_Å": 6.67, "bonded": "C to 1 Sc; N to 1 Sc; Si to 1 Sc; I to 2 Sc (×2); I to 1 Sc"}}, "at_the_top": {"bonds_to_the_slab_Å": {"N5–Sc(s)": [2.27], "C7–Sc(s)": [2.69], "H8–Sc(s)": [2.28], "H10–Sc(s)": [2.28], "I17–Sc(s)": [3.02, 3.07]}, "own_bonds_Å": {"C1–N5": 1.47, "N5–C6": 1.31, "C6–C7": 1.5, "C6–N11": 1.41, "N11–C12": 1.48, "N11–Si16": 1.8, "Si16–I17": 2.77, "Si16–I18": 2.53, "Si16–I19": 2.65}, "bader_charge_e": -1.05, "bader_charges_e": {"C1": 0.3, "N5": -1.19, "C6": 0.97, "C7": -0.07, "N11": -1.4, "C12": 0.32, "Si16": 1.32, "I17": -0.51, "I18": -0.43, "I19": -0.47}, "work_function_eV": {"clean": 2.94, "with_it": 3.92}, "d_band_centre_of_the_bonded_atoms_when_clean_eV": 1.38, "largest_move_of_a_slab_atom_Å": 0.2, "wavenumbers_cm-1": "29i 11i 8 16 22 36 47 49 59 73 80 96 101 124 138 153 162 179 247 275 293 347 362 385 449 535 615 641 833 915 1011 1034 1060 1083 1092 1122 1145 1208 1312 1368 1374 1401 1411 1415 1438 1444 1486 1509 2677 2771 2902 2907 2960 2971 3004 3015 3026", "structure_Å": "C1 0.00 0.00 3.05; H2 -0.51 0.98 3.07; H3 0.93 0.12 2.47; H4 0.25 -0.28 4.08; N5 -0.82 -1.02 2.39; C6 -1.75 -1.59 3.12; C7 -2.61 -2.68 2.56; H8 -3.46 -2.18 2.02; H9 -3.07 -3.28 3.35; H10 -2.00 -3.35 1.91; N11 -2.03 -1.15 4.43; C12 -1.72 -2.13 5.48; H13 -2.31 -3.06 5.40; H14 -0.65 -2.39 5.45; H15 -1.93 -1.68 6.46; Si16 -3.47 -0.12 4.70; I17 -4.19 1.47 2.55; I18 -2.95 1.44 6.62; I19 -5.56 -1.73 4.97; Sc(s) -0.29 -1.02 0.19; Sc(s) -3.19 -3.15 -0.02; Sc(s) -2.60 2.20 0.07; Sc(s) -5.50 0.12 0.12"}}, "notes": ["SiI3N(C(CH3)(NCH3))(CH3)* has no energy, as it relaxed to SiN(C(CH3)(NCH3))(CH3)* + 3 I*.", "Whatever has over nine atoms other than H is in a wider cell than the rest. Each energy is taken against its own cell's clean slab.", "Past the top further bonds part, to give SiIN(C(CH3)(NCH3))(CH3)* + 2 I*, so the path doesn't end at the equation's products, and any backward rate follows only from detailed balance."], "doubts": ["Some of these results are doubtful; see the notes after them."], "notes_on_the_results": {"doubts": ["On PET-MAD the molecule broke as it landed in 111 of 112 tries, so it probably also has a faster way to split than this one."]}, "run_times": ["a search for a fragment's poses with the learned potential PET-MAD (107 atoms): 2,645 s on 16 vCPUs (Intel Xeon).", "a search for a step's saddles with the learned potential PET-MAD (107 atoms): 1,692 s on 16 vCPUs (Intel Xeon).", "rev-vdW-DF2 search for a saddle and its ends in our DFT code, with the learned potential PET-MAD choosing the steps, 2 runs (107 atoms): 2,494 to 4,570 s each on 16 vCPUs (AMD EPYC, Intel Xeon).", "rev-vdW-DF2 relaxation of a slab in our DFT code (88 atoms): 95 s on 16 vCPUs (Intel Xeon).", "rev-vdW-DF2 single point on a slab in our DFT code, with a search for lower electronic states, 3 runs (88 to 107 atoms): 34 to 1,124 s each on 16 vCPUs (AMD EPYC, Intel Xeon).", "r²SCAN+rVV10 single point on a slab in our DFT code, with a search for lower electronic states, 2 runs (88 to 107 atoms): 173 to 241 s each on 16 vCPUs (Intel Xeon).", "optB88-vdW single point on a slab in our DFT code, with a search for lower electronic states, 2 runs (88 to 107 atoms): 47 to 49 s each on 16 vCPUs (AMD EPYC).", "RPBE single point on a slab in our DFT code, with a search for lower electronic states, 2 runs (88 to 107 atoms): 48 to 125 s each on 16 vCPUs (Intel Xeon).", "searches for saddles and their ends with a learned potential, and not DFT (107 atoms): 75 s on one shared H100.", "rev-vdW-DF2 relaxation of a held top in our DFT code, with the learned potential PET-MAD choosing the steps, 2 runs (107 atoms): 321 to 327 s each on 16 vCPUs (Intel Xeon).", "rev-vdW-DF2 force constants of an adsorbate by finite differences in our DFT code, 4 runs (107 atoms): 952 to 2,974 s each on 16 vCPUs (Intel Xeon)."]}